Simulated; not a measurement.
{"formula": "Sr2Mg6Ge3", "space_group": "P-62m", "property": "orbital make-up of the electronic states", "method": {"name": "r²SCAN, with Löwdin's projections of the states", "program": "our DFT code", "known_error": "In our tests on 61 crystals, our DFT code and VASP agreed within 0.05 eV on a centre and 1 point on a share nine times in ten, but another choice of orbitals often changes a share by 10 to 60% of itself, and typically moves a centre by 0.1 eV, or by 0.3 for an early metal's d and 0.7 for a metal's p."}, "notes": ["Our DFT code projects the states on free atoms' orbitals, made orthogonal by Löwdin's method, and our own script averages over energy, so counts and shares are approximate.", "A shell's centre is the mean energy of the middle 80% of its filled states, over all its element's atoms, and its marks are the means around their 10% and 90% points. Its count includes its share of the bonds, so a formally empty shell has one too.", "Energies are from the Fermi level, and states are counted down to −17 eV. A shell may have gaps between its marks, so its centre is a mean and needn't be a level. Weight in a distant band can pull a mark far out, and the centre too.", "Densities of states are of both spins, and are converged to about 5%, except beside narrow peaks and in dips. Those at the Fermi level are averaged over about 0.1 eV, so beside a steep edge they take in its tail.", "The rest of the states lies in shells that aren't named, such as most elements' outer s, or in no orbital, as between the atoms. Most metals' empty p shells aren't projected on, so their neighbours' counts and shares take in part of that weight.", "The empty d shell of Sr is projected on for the shares, and not for the counts.", "The d shell of Sr is wide enough to take in part of the neighbours' states, so its weight at the Fermi level can be too high."], "values": {"filled_shells": {"Ge 4s": {"electrons_per_atom": 1.8, "centre_eV": -8.34, "lower_mark_eV": -8.9, "upper_mark_eV": -4.8}, "Ge 4p": {"electrons_per_atom": 4.4, "centre_eV": -2.06, "lower_mark_eV": -3.8, "upper_mark_eV": -0.8}}, "states_at_the_fermi_level_per_eV_per_atom": 0.29, "mean_states_per_eV_per_atom_in_ranges_from_the_fermi_level": {"−1.5 to 0 eV": 0.47, "−0.3 to 0 eV": 0.32, "0 to 0.3 eV": 0.31, "0 to 1.5 eV": 0.26}, "shares_at_the_fermi_level_percent": {"Sr 4d": 31, "Ge 4p": 30, "Ge 4s": 1, "the rest": 38}, "states_at_the_fermi_level_per_eV_per_atom_of_its_element": {"Sr 4d": 0.5, "Ge 4s": 0.013, "Ge 4p": 0.32}}, "structure": {"cell": {"a": 8.333, "c": 4.543}, "sites": [["Sr", "2c", "1/3", "2/3", 0], ["Mg", "3f", 0.2052, 0, 0], ["Mg", "3g", 0.7031, 0, 0.5], ["Ge", "3g", 0.3727, 0, 0.5]], "relaxed_in": "r²SCAN", "starting_structure": "a calculated one from the Alexandria database"}, "ground_state": {"method": "r²SCAN", "program": "our DFT code", "energy_above_hull_meV_per_atom": 61, "magnetic_order": "none"}, "notes_on_the_results": {"notes": ["Within 1.5 eV of the Fermi level the density of states, per eV and atom and averaged over about 0.1 eV, is highest (0.73) at the lower end of that range. Within 1.5 eV of the Fermi level it is lowest (0.13) at +0.70 eV."]}, "run_times": {"this_property": ["Our DFT code, r²SCAN single point with density of states, 2 runs (11 atoms, 200 k-points, 1,215-point k-mesh for the density of states): 26 s each on 16 vCPUs (AMD EPYC).", "Of these, the runs added for the analysis of the shells (methods run: r²SCAN) used 6.9 vCPU-minutes.", "Of these, the runs added for the analysis of the Fermi level (methods run: r²SCAN) used 6.9 vCPU-minutes.", "A calculation may also rest on runs that weren't added for it."]}}